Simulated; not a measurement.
{"material": "amorphous SiO₂/largely crystalline HfO₂ with an oxide layer of 50% Lu and 50% Yb", "family": "dipole layers between amorphous silica and largely crystalline hafnia", "design": {"dopant": "Lu", "codopant": "Yb", "share": 50}, "added_cations_1e14_per_cm2": {"Lu": 3.63, "Yb": 3.63}, "method": "Learned potentials made this structure. NEP89 quenched the two films, and PET-MAD relaxed them, and then, with every mass set to 25 u, melted the middle of the stack at 5000 K, held it at 3200 K for 4.5 ps, cooled it to 1400 K in 9 ps and then to 100 K, and relaxed it. r²SCAN in VASP at 420 eV (PAW, Γ point, dipole correction) then relaxed it for up to 12 steps, towards 0.12 eV/Å. Atoms tagged 0 stayed where the potentials put them, and those tagged 2 moved as one body. A threshold shift is the vacuum step of a blank, which is the same stack with a layer of HfO₂, less this stack's. The learned potential is poor for open 4f shells, so it melted Lu in place of Yb, and only the DFT relaxation tells the two apart. There Yb is trivalent, with its 4f electrons held in the core, so their levels are left out of the gap. Our DFT code has no PAW file of Eu, Gd or Yb with 4f in the core, so VASP calculated these cells. The undoped ones are our DFT code's.", "check_against_measurements": "This method missed its check: for six elements, differences between mean shifts were 0.32 V off, where 0.25 was allowed and predicting no change gives 0.44. That supports a large change's direction, and not its size. The other quantities are unchecked. No measured shift was compared for Lu. No measured shift was compared for Yb.", "limits": "There is no silicon channel, gate metal or fixed charge, and the layer was put at the interface by hand. The potentials have no explicit long-range electrostatics. PET-MAD's energies favour large dipoles more than r²SCAN's do, so it probably exaggerates differences between layers. The slab's free faces can set its gap. The melt's height is fixed by an assumed volume for each oxide, which the added thickness mostly repeats.", "note": "This is one small glass. Its step scatters from glass to glass by 0.6 to 1.2 V, depending on the layer, so only the mean of many is a prediction. A state's shares are of its weight inside VASP's PAW spheres, and another division would give other shares.", "zero_of_the_shifts": "The blank only adds HfO₂ to HfO₂, which should shift nothing, yet its vacuum step lies 0.26 ± 0.05 V from that of the stack with no layer, for an unknown cause. So the zero of these shifts is unsure by about that much, and those from the blank were mostly more negative than the measured ones.", "threshold_shift_of_all_cells_V": {"mean": -0.288, "standard_error": 0.083, "cells": 128, "mean_from_the_stack_with_no_layer": -0.023}, "r2SCAN": {"vacuum_step_hafnia_less_silica_eV": -1.423, "slab_gap_eV": 4.368, "highest_filled_state_shares": {"O": 0.92, "Si": 0.0, "Hf": 0.04, "Lu": 0.02, "Yb": 0.02}, "lowest_empty_state_shares": {"O": 0.17, "Si": 0.01, "Hf": 0.74, "Lu": 0.02, "Yb": 0.05}, "threshold_shift_V": -0.963, "largest_force_left_eV_per_angstrom": 0.151, "dopants": {"Lu": {"effective_coordination_number": 4.52, "oxygen_bond_angstrom": 2.141, "share_of_its_oxygens_on_Si": 0.63, "share_of_its_oxygens_on_Hf": 0.53}, "Yb": {"effective_coordination_number": 5.8, "oxygen_bond_angstrom": 2.228, "share_of_its_oxygens_on_Si": 0.38, "share_of_its_oxygens_on_Hf": 0.71}}, "Si_O_Si_bridges": 38, "oxygens_on_one_Si": 20, "O_O_bonds": 0}, "structure_from_the_learned_potentials": {"cell_angstrom": [10.5, 10.5, 29.0], "elements": "O Si Si Si O O O Si O O O Si Si O Si O Si Si Si O Si O O Si O O O Si Si O O O O O Si O O Si O O Si O O O O Si O O Si O O O O Si O Si O O O Si Si O O Si O O O O O O O O Hf O O Hf O O O O Hf O O Hf Hf O Hf O O O Hf O Hf O O O O O Hf O Hf O O O Hf O O Hf O O Hf Hf O O Hf O O O O Hf Hf O O O O Hf O Hf O O Hf O O O Hf O O O Hf O Hf O O Hf O Lu Lu O Lu O O O O Yb O Lu O O O O Yb O Yb Yb", "tags": "11100011111001000110111001011001110001011000001100101011000001110010000121212211121221122211111221212111221211112122221122111122221211222222112111111111111111111111", "positions_angstrom": [[4.97, 1.322, 16.38], [3.456, 3.657, 11.569], [6.391, 7.382, 9.285], [1.159, 3.825, 6.055], [6.919, 7.622, 6.07], [6.469, 1.469, 6.292], [10.215, 3.929, 9.855], [9.548, 2.698, 10.675], [7.868, 8.878, 13.251], [10.114, 9.02, 11.836], [4.66, 6.97, 18.718], [8.874, 3.632, 6.38], [10.361, 4.846, 8.555], [4.611, 0.866, 13.924], [3.841, 4.795, 5.858], [1.033, 4.197, 7.641], [7.846, 0.888, 6.969], [7.326, 0.974, 10.064], [4.696, 9.978, 9.986], [4.77, 3.497, 5.46], [3.796, 7.759, 14.967], [10.225, 1.22, 10.332], [2.417, 10.39, 13.387], [8.081, 8.376, 6.954], [1.217, 0.791, 8.291], [4.028, 6.249, 15.602], [1.856, 8.238, 7.472], [3.628, 0.636, 12.606], [0.61, 10.475, 9.556], [8.982, 2.022, 6.674], [10.392, 9.069, 8.924], [4.454, 7.694, 13.494], [1.989, 4.164, 11.957], [4.321, 8.904, 15.985], [2.26, 1.358, 7.189], [3.602, 4.779, 7.458], [3.718, 9.927, 8.682], [10.22, 1.307, 14.828], [2.317, 4.683, 5.266], [7.922, 2.446, 10.438], [5.767, 1.436, 14.951], [7.567, 8.204, 8.514], [1.594, 2.268, 6.04], [10.159, 4.002, 5.428], [4.715, 6.122, 5.537], [6.066, 3.047, 6.343], [4.495, 4.371, 12.599], [5.713, 0.76, 9.999], [0.318, 7.854, 7.948], [0.245, 6.421, 8.721], [1.724, 9.915, 10.541], [8.157, 9.908, 6.413], [4.662, 10.036, 18.715], [4.162, 3.597, 8.4], [9.563, 3.367, 12.165], [0.783, 7.111, 14.771], [7.372, 3.883, 5.818], [3.384, 2.216, 8.001], [7.768, 0.681, 8.555], [3.17, 9.232, 7.306], [5.41, 7.195, 6.547], [3.941, 3.873, 9.992], [6.824, 6.571, 10.584], [8.884, 9.825, 12.355], [5.585, 6.609, 8.062], [2.811, 0.039, 6.412], [4.126, 10.009, 11.526], [9.612, 7.793, 6.827], [8.996, 4.578, 7.703], [4.389, 8.449, 6.615], [5.712, 3.369, 7.914], [5.465, 8.549, 10.027], [4.182, 10.384, 23.305], [9.946, 7.924, 15.27], [5.654, 10.385, 21.92], [2.924, 0.036, 19.486], [2.89, 8.642, 23.677], [8.174, 6.884, 21.726], [0.82, 6.774, 13.168], [7.204, 10.323, 17.911], [8.395, 9.568, 15.213], [8.178, 3.384, 21.727], [2.118, 0.329, 17.68], [4.182, 3.385, 23.308], [6.766, 5.138, 22.212], [1.882, 6.374, 17.867], [0.22, 5.096, 18.435], [5.649, 6.886, 21.918], [0.083, 1.634, 23.728], [0.083, 8.636, 23.731], [5.112, 4.725, 14.455], [9.521, 8.601, 19.447], [2.859, 3.314, 19.598], [6.586, 3.203, 18.152], [1.845, 5.123, 20.084], [2.929, 10.386, 21.72], [5.33, 8.634, 23.733], [2.14, 8.684, 19.946], [9.434, 3.384, 23.308], [1.702, 3.533, 17.837], [1.516, 5.139, 22.206], [9.499, 1.27, 19.26], [9.133, 5.354, 14.568], [6.711, 5.63, 13.52], [1.519, 1.637, 22.205], [0.398, 6.888, 21.915], [9.658, 3.528, 17.87], [6.769, 1.635, 22.213], [4.199, 1.868, 19.473], [6.967, 1.444, 20.087], [5.824, 1.327, 18.377], [8.408, 6.973, 19.611], [5.654, 3.386, 21.921], [3.621, 3.678, 15.35], [1.518, 8.637, 22.204], [0.403, 10.387, 21.914], [0.081, 5.136, 23.731], [5.328, 5.136, 23.734], [6.888, 5.147, 20.016], [5.926, 5.16, 18.236], [9.432, 6.886, 23.308], [8.18, 10.379, 21.728], [6.987, 8.561, 20.086], [6.244, 2.929, 14.479], [1.673, 1.703, 20.008], [8.35, 10.186, 19.631], [2.927, 3.387, 21.724], [9.437, 10.383, 23.307], [8.14, 5.138, 23.682], [8.143, 1.637, 23.683], [8.214, 6.358, 16.06], [2.887, 5.141, 23.677], [7.029, 0.466, 14.952], [7.145, 6.817, 18.017], [6.768, 8.636, 22.211], [2.922, 6.895, 21.722], [0.402, 3.388, 21.916], [2.89, 1.638, 23.676], [4.179, 6.887, 23.306], [5.331, 1.635, 23.734], [2.887, 6.897, 19.512], [1.258, 1.398, 15.283], [8.14, 8.635, 23.684], [2.741, 4.883, 16.597], [3.995, 4.503, 18.299], [1.6, 8.764, 12.234], [8.075, 3.832, 13.666], [9.536, 0.283, 13.636], [6.354, 7.386, 12.473], [3.482, 2.027, 11.84], [9.549, 5.252, 19.977], [1.202, 5.601, 15.384], [2.14, 8.09, 14.934], [3.028, 0.259, 15.71], [6.517, 5.164, 16.203], [0.332, 1.677, 17.708], [7.243, 8.132, 15.872], [9.582, 0.509, 16.145], [9.726, 2.806, 14.626], [7.906, 10.5, 11.248], [8.317, 3.224, 19.546], [9.507, 6.385, 17.582], [0.569, 4.563, 13.385], [5.843, 8.556, 17.724]]}, "structure_after_r2SCAN": {"cell_angstrom": [10.5, 10.5, 29.0], "elements": "O Si Si Si O O O Si O O O Si Si O Si O Si Si Si O Si O O Si O O O Si Si O O O O O Si O O Si O O Si O O O O Si O O Si O O O O Si O Si O O O Si Si O O Si O O O O O O O O Hf O O Hf O O O O Hf O O Hf Hf O Hf O O O Hf O Hf O O O O O Hf O Hf O O O Hf O O Hf O O Hf Hf O O Hf O O O O Hf Hf O O O O Hf O Hf O O Hf O O O Hf O O O Hf O Hf O O Hf O Lu Lu O Lu O O O O Yb O Lu O O O O Yb O Yb Yb", "tags": "11100011111001000110111001011001110001011000001100101011000001110010000121212211121221122211111221212111221211112122221122111122221211222222112111111111111111111111", "positions_angstrom": [[4.687, 1.014, 16.154], [3.375, 3.568, 11.467], [6.397, 7.36, 9.28], [1.159, 3.825, 6.055], [6.919, 7.622, 6.07], [6.469, 1.469, 6.292], [10.148, 3.924, 9.863], [9.506, 2.624, 10.612], [7.617, 8.554, 13.05], [9.916, 8.816, 11.631], [4.341, 6.505, 18.422], [8.874, 3.632, 6.38], [10.361, 4.846, 8.555], [4.277, 0.688, 13.748], [3.841, 4.795, 5.858], [1.033, 4.197, 7.641], [7.846, 0.888, 6.969], [7.27, 0.937, 10.054], [4.692, 9.943, 9.968], [4.77, 3.497, 5.46], [3.5, 7.476, 14.767], [10.134, 1.174, 10.219], [2.124, 10.243, 13.21], [8.081, 8.376, 6.954], [1.217, 0.791, 8.291], [3.766, 5.962, 15.394], [1.856, 8.238, 7.472], [3.326, 0.519, 12.42], [0.575, 10.471, 9.523], [8.982, 2.022, 6.674], [10.392, 9.069, 8.924], [4.076, 7.468, 13.259], [1.974, 4.262, 11.783], [4.052, 8.631, 15.751], [2.26, 1.358, 7.189], [3.602, 4.779, 7.458], [3.718, 9.927, 8.682], [9.783, 0.929, 14.772], [2.317, 4.683, 5.266], [7.853, 2.416, 10.481], [5.498, 1.138, 14.732], [7.567, 8.204, 8.514], [1.594, 2.268, 6.04], [10.159, 4.002, 5.428], [4.715, 6.122, 5.537], [6.066, 3.047, 6.343], [4.517, 4.164, 12.437], [5.661, 0.76, 9.978], [0.318, 7.854, 7.948], [0.245, 6.421, 8.721], [1.638, 9.934, 10.573], [8.157, 9.908, 6.413], [4.401, 9.578, 18.45], [4.162, 3.597, 8.4], [9.615, 3.11, 12.151], [0.485, 6.908, 14.631], [7.372, 3.883, 5.818], [3.384, 2.216, 8.001], [7.768, 0.681, 8.555], [3.17, 9.232, 7.306], [5.41, 7.195, 6.547], [3.932, 3.854, 9.956], [6.764, 6.476, 10.553], [8.667, 9.528, 12.244], [5.585, 6.609, 8.062], [2.811, 0.039, 6.412], [4.039, 9.94, 11.448], [9.612, 7.793, 6.827], [8.996, 4.578, 7.703], [4.389, 8.449, 6.615], [5.712, 3.369, 7.914], [5.477, 8.525, 10.011], [3.888, 9.877, 22.941], [9.598, 7.598, 15.12], [5.361, 9.878, 21.556], [2.652, -0.444, 19.16], [2.596, 8.135, 23.314], [7.881, 6.376, 21.362], [0.537, 6.688, 12.998], [6.917, 9.835, 17.527], [8.02, 9.21, 15.114], [7.884, 2.877, 21.363], [1.849, -0.148, 17.378], [3.889, 2.878, 22.944], [6.473, 4.63, 21.848], [1.538, 5.94, 17.583], [-0.111, 4.616, 18.081], [5.356, 6.379, 21.554], [-0.21, 1.127, 23.364], [-0.211, 8.129, 23.367], [4.936, 4.396, 14.346], [9.198, 8.1, 19.046], [2.554, 2.849, 19.239], [6.279, 2.739, 17.898], [1.534, 4.626, 19.746], [2.635, 9.879, 21.356], [5.036, 8.126, 23.369], [1.846, 8.205, 19.608], [9.14, 2.877, 22.944], [1.438, 3.102, 17.48], [1.222, 4.632, 21.842], [9.196, 0.769, 19.016], [8.963, 4.962, 14.258], [6.53, 5.499, 13.599], [1.226, 1.13, 21.841], [0.105, 6.381, 21.551], [9.413, 2.985, 17.612], [6.476, 1.128, 21.849], [3.885, 1.408, 19.131], [6.67, 0.924, 19.749], [5.52, 0.857, 18.078], [8.1, 6.48, 19.262], [5.36, 2.879, 21.557], [3.324, 3.398, 15.018], [1.225, 8.13, 21.84], [0.11, 9.88, 21.551], [-0.213, 4.629, 23.367], [5.034, 4.629, 23.37], [6.597, 4.678, 19.713], [5.633, 4.695, 17.976], [9.138, 6.378, 22.944], [7.887, 9.872, 21.364], [6.688, 8.076, 19.731], [6.003, 2.604, 14.24], [1.368, 1.226, 19.635], [8.05, 9.692, 19.272], [2.633, 2.88, 21.36], [9.143, 9.876, 22.943], [7.847, 4.63, 23.318], [7.85, 1.13, 23.319], [7.844, 5.928, 15.658], [2.593, 4.634, 23.313], [6.69, 0.085, 14.694], [6.83, 6.343, 17.695], [6.474, 8.128, 21.847], [2.629, 6.388, 21.358], [0.108, 2.88, 21.552], [2.597, 1.131, 23.313], [3.886, 6.38, 22.942], [5.037, 1.128, 23.37], [2.572, 6.416, 19.201], [0.828, 1.149, 15.17], [7.847, 8.128, 23.32], [2.453, 4.525, 16.325], [3.693, 4.077, 18.002], [1.377, 8.597, 12.105], [7.876, 3.455, 13.395], [9.282, -0.16, 13.591], [6.082, 7.138, 12.417], [3.167, 1.941, 11.698], [9.246, 4.787, 19.628], [0.97, 5.367, 15.111], [1.844, 7.876, 14.81], [2.709, -0.026, 15.43], [6.238, 4.66, 15.994], [0.097, 1.187, 17.536], [6.868, 7.695, 15.57], [9.269, 0.031, 16.08], [8.947, 2.248, 14.592], [7.792, 10.427, 11.218], [8.031, 2.708, 19.211], [9.151, 5.813, 17.174], [0.438, 4.541, 13.095], [5.532, 8.084, 17.44]]}, "run_times": ["melt and quench of 2 cells with the learned potential PET-MAD, 64 runs (164 atoms): 2,031 to 5,452 s each on 4 vCPUs (AMD EPYC, Intel Xeon).", "r²SCAN relaxation in VASP, 128 runs (164 atoms): 2,058 to 8,592 s each on 16 vCPUs (AMD EPYC, Intel Xeon).", "HSE06 single point in VASP, 4 runs (164 atoms): 1,301 to 2,022 s each on 16 vCPUs (AMD EPYC, Intel Xeon)."]}